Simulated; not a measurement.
{"series": "Fe on C's site in different crystals, at a charge of 0, as a scatterer of heat", "what_changes": "the host, in order of its own conductivity", "about": "These values are gathered from the members' own records, and the series may have further members that aren't given here. A pair of members is compared in the methods that have both. The methods disagree on it if two put it in opposite orders, each by more than any stated margin, and it's otherwise too close to tell if one is within that margin. Signs are counted likewise. A percentage is null where the mean size is within the margin. Agreement between methods doesn't show that they're right.", "quantities": [{"quantity": "the thermal resistivity that 1e20 defects per cm³ add at 300 K, in m K/kW", "methods_and_checks": ["Each value is from VASP's force constants in that method, our T-matrix for one defect, and phono3py's Boltzmann equation, with our own sum over the three lowest branches. HSE06 and PBEsol take part of their force constants from r²SCAN, so the three aren't independent. Scattering by free carriers is left out, and for dopants that give them the measured added resistivity is typically four times r²SCAN's. For other impurities r²SCAN's is typically off by a factor of 1.6, either way. Both missed our pass mark of 1.5. Defects nearly always lower the conductivity, so the tally of signs says little here."], "members": [{"member": "4H-SiC", "note": "It's at 2a (0, 0, 0.1874). In r²SCAN the guest has moved 1.1 Å off the site of the C that it replaces, so it isn't a plain substitution, and is more like an interstitial beside a vacancy.", "r²SCAN": 4.65, "HSE06": 4.34, "PBEsol": 5.1}, {"member": "3C-SiC", "note": "It's rough in PBEsol, for a reason that its own record gives. In r²SCAN the guest has moved 1.2 Å off the site of the C that it replaces, so it isn't a plain substitution, and is more like an interstitial beside a vacancy.", "r²SCAN": 4.21, "HSE06": 4.13, "PBEsol": 5.28}, {"member": "diamond", "r²SCAN": 1.26, "HSE06": 1.16, "PBEsol": 1.25}], "agreement": {"all methods": {"on_each_member's_sign": {"agree": 3, "disagree": 0}, "on_each_pair's_order": {"agree": 2, "disagree": 1}}, "HSE06 against r²SCAN": {"on_each_member's_sign": {"agree": 3, "disagree": 0}, "on_each_pair's_order": {"agree": 3, "disagree": 0}, "mean_difference": -0.163, "mean_absolute_difference_as_percent_of_the_mean_size": 4.8, "mean_absolute_difference_in_changes_between_members_as_percent_of_their_mean_size": 6.8}, "PBEsol against r²SCAN": {"on_each_member's_sign": {"agree": 3, "disagree": 0}, "on_each_pair's_order": {"agree": 2, "disagree": 1}, "mean_difference": 0.503, "mean_absolute_difference_as_percent_of_the_mean_size": 15.1, "mean_absolute_difference_in_changes_between_members_as_percent_of_their_mean_size": 31.9}}}, {"quantity": "the fall in the conductivity, as a mean over directions, at 300 K with 1e20 defects per cm³, in per cent", "methods_and_checks": ["Each value is from VASP's force constants in that method, our T-matrix for one defect, and phono3py's Boltzmann equation, with our own sum over the three lowest branches. HSE06 and PBEsol take part of their force constants from r²SCAN, so the three aren't independent. Scattering by free carriers is left out, and for dopants that give them the measured added resistivity is typically four times r²SCAN's. For other impurities r²SCAN's is typically off by a factor of 1.6, either way. Both missed our pass mark of 1.5. Defects nearly always lower the conductivity, so the tally of signs says little here."], "members": [{"member": "4H-SiC", "note": "It's at 2a (0, 0, 0.1874). In r²SCAN the guest has moved 1.1 Å off the site of the C that it replaces, so it isn't a plain substitution, and is more like an interstitial beside a vacancy.", "r²SCAN": 65.7, "HSE06": 66.3, "PBEsol": 67.9}, {"member": "3C-SiC", "note": "It's rough in PBEsol, for a reason that its own record gives. In r²SCAN the guest has moved 1.2 Å off the site of the C that it replaces, so it isn't a plain substitution, and is more like an interstitial beside a vacancy.", "r²SCAN": 66.8, "HSE06": 68.1, "PBEsol": 71.0}, {"member": "diamond", "r²SCAN": 74.0, "HSE06": 74.4, "PBEsol": 73.5}], "agreement": {"margin": 1.0, "all methods": {"on_each_member's_sign": {"agree": 3, "disagree": 0}, "on_each_pair's_order": {"agree": 3, "disagree": 0}}, "HSE06 against r²SCAN": {"on_each_member's_sign": {"agree": 3, "disagree": 0}, "on_each_pair's_order": {"agree": 3, "disagree": 0}, "mean_difference": 0.767, "mean_absolute_difference_as_percent_of_the_mean_size": 1.1, "mean_absolute_difference_in_changes_between_members_as_percent_of_their_mean_size": 10.8}, "PBEsol against r²SCAN": {"on_each_member's_sign": {"agree": 3, "disagree": 0}, "on_each_pair's_order": {"agree": 3, "disagree": 0}, "mean_difference": 1.97, "mean_absolute_difference_as_percent_of_the_mean_size": 3.3, "mean_absolute_difference_in_changes_between_members_as_percent_of_their_mean_size": 56.6}}}, {"quantity": "the guest's mean stiffness against being moved alone, as a change in per cent from that of the atom that it replaces", "methods_and_checks": ["Each value is from VASP's force constants in that method, our T-matrix for one defect, and phono3py's Boltzmann equation, with our own sum over the three lowest branches. HSE06 and PBEsol take part of their force constants from r²SCAN, so the three aren't independent. Scattering by free carriers is left out, and for dopants that give them the measured added resistivity is typically four times r²SCAN's. For other impurities r²SCAN's is typically off by a factor of 1.6, either way. Both missed our pass mark of 1.5."], "members": [{"member": "4H-SiC", "note": "It's at 2a (0, 0, 0.1874). In r²SCAN the guest has moved 1.1 Å off the site of the C that it replaces, so it isn't a plain substitution, and is more like an interstitial beside a vacancy.", "r²SCAN": -7.0, "HSE06": -9.0, "PBEsol": -10.0}, {"member": "3C-SiC", "note": "It's rough in PBEsol, for a reason that its own record gives. In r²SCAN the guest has moved 1.2 Å off the site of the C that it replaces, so it isn't a plain substitution, and is more like an interstitial beside a vacancy.", "r²SCAN": -9.0, "HSE06": -10.0, "PBEsol": -15.0}, {"member": "diamond", "r²SCAN": 0.0, "HSE06": -5.0, "PBEsol": -3.0}], "agreement": {"margin": 2.0, "all methods": {"on_each_member's_sign": {"agree": 2, "disagree": 0, "too_close_to_tell": 1}, "on_each_pair's_order": {"agree": 2, "disagree": 0, "too_close_to_tell": 1}}, "HSE06 against r²SCAN": {"on_each_member's_sign": {"agree": 2, "disagree": 0, "too_close_to_tell": 1}, "on_each_pair's_order": {"agree": 2, "disagree": 0, "too_close_to_tell": 1}, "mean_difference": -2.67, "mean_absolute_difference_as_percent_of_the_mean_size": 50.0, "mean_absolute_difference_in_changes_between_members_as_percent_of_their_mean_size": 44.4}, "PBEsol against r²SCAN": {"on_each_member's_sign": {"agree": 2, "disagree": 0, "too_close_to_tell": 1}, "on_each_pair's_order": {"agree": 2, "disagree": 0, "too_close_to_tell": 1}, "mean_difference": -4.0, "mean_absolute_difference_as_percent_of_the_mean_size": 75.0, "mean_absolute_difference_in_changes_between_members_as_percent_of_their_mean_size": 33.3}}}]}